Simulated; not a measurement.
{"formula": "MnCoSb", "space_group": "P4/nmm", "property": "plasma frequency and Fermi velocity", "method": {"name": "r²SCAN", "program": "The DFT code and BoltzTraP2 26.3.1", "known_error": "In our tests on 28 metals, its plasma frequencies missed the measured ones by 13% in the median and were mostly too high, most of all in the magnets Fe and FeSn, at 1.7 and 2.6 times the measured."}, "notes": ["BoltzTraP2 interpolated the bands from 196 irreducible k-points. The sums over the Fermi surface are at 300 K, without spin–orbit coupling. The plasma frequency is Drude's, unscreened. All electrons are taken to have one mean free path λ, which isn't calculated. Correlations that make electrons heavier are left out.", "These are the figures of the magnetic order that is given, and can change much with that order.", "The remaining notes are on the crystal's structure and ground state.", "r²SCAN puts the magnetic metals Cr, Fe and Co too low in energy beside many of their compounds, so one that has been made can seem unstable, most of all where that element is among its competing phases.", "r²SCAN can give a metal moments that are too large, or that the real one lacks, and can choose the wrong order.", "r²SCAN's large moments on Mn made several metals' volumes over 5% too large in our tests."], "values": {"plasma_frequency_eV": 4.65, "rms_fermi_velocity_1e5_m_per_s": 6.3, "resistivity_times_mean_free_path_1e-16_ohm_m2": 15.8, "lowest_plasma_frequency_eV": 4.21, "highest_plasma_frequency_eV": 4.85, "resistivity_times_mean_free_path_along_best_axis_1e-16_ohm_m2": 14.9, "resistivity_times_mean_free_path_along_worst_axis_1e-16_ohm_m2": 18.0, "spin_polarisation_of_current_percent": 86}, "structure": {"origin_choice": 2, "cell": {"a": 4.102, "c": 5.971}, "sites": [["Mn", "2c", 0.25, 0.25, 0.2533], ["Co", "2a", 0.75, 0.25, 0], ["Sb", "2c", 0.25, 0.25, 0.7317]], "relaxed_in": "r²SCAN", "starting_structure": "a calculated one from the Open Quantum Materials Database"}, "ground_state": {"method": "r²SCAN", "program": "dft", "energy_above_hull_meV_per_atom": 17, "magnetic_order": "ferromagnetic"}, "notes_on_the_results": {"notes": ["The plasma frequency is 4.85 eV in the ab plane and 4.21 along c, with a root mean square of 4.65.", "The resistivity times λ is 14.9 × 10⁻¹⁶ Ω m² in the ab plane and 18.0 along c, with a harmonic mean of 15.8.", "The mean plasma frequency is 4.48 eV for the majority spin and 1.24 eV for the minority spin, which add in squares. In these sums the two spins have 0.24 and 0.11 states per eV and atom, with root-mean-square velocities of 7.34 and 3.00 × 10⁵ m/s. With one relaxation time, the current's spin polarisation is 86%, in favour of the majority spin.", "The remaining notes are on the crystal's structure and ground state.", "The crystal lies 17 meV per atom above another structure of this formula, one from the Materials Project in space group Fm-3m."]}, "run_times": {"this_property": ["r²SCAN single point with band energies (6 atoms, 864 k-points, bands at 84 k-points, spin-polarised): 48 s on 4 vCPUs (Intel Xeon).", "r²SCAN single point with band energies, 2 runs (6 atoms, 864 k-points, spin-polarised): 11 s (bands at 320 k-points) and 16 s (bands at 196 k-points) on 16 vCPUs.", "BoltzTraP2, band interpolation and Boltzmann transport, 2 runs (6 atoms, 8 bands): 13 s (84 irreducible k-points) and 13 s (196 irreducible k-points) on 4 vCPUs (AMD EPYC).", "Together these used 12 vCPU-minutes."]}}